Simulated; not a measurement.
{"material": "amorphous SiO₂/largely crystalline HfO₂ with an oxide layer of 50% B and 50% V", "family": "dipole layers between amorphous silica and largely crystalline hafnia", "design": {"dopant": "B", "codopant": "V", "share": 50}, "added_cations_1e14_per_cm2": {"B": 3.63, "V": 3.63}, "method": "Learned potentials made this structure. NEP89 quenched the two films, and PET-MAD relaxed them, and then, with every mass set to 25 u, melted the middle of the stack at 5000 K, held it at 3200 K for 4.5 ps, cooled it to 1400 K in 9 ps and then to 100 K, and relaxed it. r²SCAN at 500 eV (PAW, Γ point, dipole correction) then relaxed it for up to 12 steps, towards 0.12 eV/Å. Atoms tagged 0 stayed where the potentials put them, and those tagged 2 moved as one body. The undoped stacks' and crystalline oxides' values were calculated beforehand in the DFT code, with the same PAW files. A threshold shift is the vacuum step of a blank, which is the same stack with a layer of HfO₂, less this stack's.", "check_against_measurements": "This method missed its check: for six elements, differences between mean shifts were 0.32 V off, where 0.25 was allowed and predicting no change gives 0.44. That supports a large change's direction, and not its size. The other quantities are unchecked. No measured shift was compared for B. No measured shift was compared for V.", "limits": "There is no silicon channel, gate metal or fixed charge, and the layer was put at the interface by hand. The potentials have no explicit long-range electrostatics. PET-MAD's energies favour large dipoles more than r²SCAN's do, so it probably exaggerates differences between layers. The slab's free faces can set its gap. The melt's height is fixed by an assumed volume for each oxide, which the added thickness mostly repeats.", "note": "This is one small glass. Its step scatters from glass to glass by 0.6 to 1.2 V, depending on the layer, so only the mean of many is a prediction. A state's shares are as the DFT code divides it among the atoms, and another division would give other shares.", "zero_of_the_shifts": "The blank only adds HfO₂ to HfO₂, which should shift nothing, yet its vacuum step lies 0.26 ± 0.05 V from that of the stack with no layer, for an unknown cause. So the zero of these shifts is unsure by about that much, and those from the blank were mostly more negative than the measured ones. This layer's mean shift is negative from the blank and positive from the stack with no layer, so the calculation doesn't show which way it moves a threshold.", "threshold_shift_of_all_cells_V": {"mean": -0.164, "standard_error": 0.074, "cells": 119, "mean_from_the_stack_with_no_layer": 0.111}, "r2SCAN": {"vacuum_step_hafnia_less_silica_eV": -2.053, "slab_gap_eV": 2.144, "highest_filled_state_shares": {"O": 0.95, "Si": 0.0, "Hf": 0.01, "V": 0.02, "B": 0.01}, "lowest_empty_state_shares": {"O": 0.25, "Si": 0.0, "Hf": 0.03, "V": 0.72, "B": 0.0}, "threshold_shift_V": 0.195, "largest_force_left_eV_per_angstrom": 0.114, "dopants": {"B": {"effective_coordination_number": 2.94, "oxygen_bond_angstrom": 1.368, "share_of_its_oxygens_on_Si": 0.17, "share_of_its_oxygens_on_Hf": 0.67}, "V": {"effective_coordination_number": 4.18, "oxygen_bond_angstrom": 1.757, "share_of_its_oxygens_on_Si": 0.05, "share_of_its_oxygens_on_Hf": 0.74}}, "Si_O_Si_bridges": 47, "oxygens_on_one_Si": 2, "O_O_bonds": 0}, "structure_from_the_learned_potentials": {"cell_angstrom": [10.5, 10.5, 30.0], "elements": "O O Si O Si O O O O O Si Si O O O O O O O Si O O Si O O O O O Si O O O O Si O Si O Si O O Si O O O Si O O O Si O Si Si Si Si Si O O O O O O O O O Si Si Si Si O Si O Si Hf O O O Hf Hf O O O O O O Hf Hf O O O O O O O O O O O O O O O Hf Hf O O Hf Hf O O Hf Hf O O O Hf O O Hf Hf Hf O Hf O O O O O Hf O O Hf Hf O Hf O O O O Hf Hf O O Hf Hf O O V V B O O V O B O O B O O B O O O O O O V O", "tags": "000100110111100000111011001101010000010101100100101111111100111110000000112212212121222121111221222222112111122221221122112121122211211112121112111111111111111111111111", "positions_angstrom": [[3.497, 2.172, 6.563], [4.709, 10.22, 8.89], [0.591, 2.062, 8.924], [7.482, 2.587, 9.593], [2.102, 1.363, 6.573], [1.678, 7.81, 5.465], [0.65, 2.108, 10.539], [3.282, 3.65, 11.865], [9.574, 1.588, 8.581], [8.597, 0.431, 10.76], [6.993, 4.043, 10.032], [9.539, 5.179, 11.651], [5.736, 3.951, 11.033], [1.025, 2.388, 5.907], [9.637, 4.157, 6.656], [4.038, 8.484, 6.117], [7.383, 0.137, 8.532], [5.687, 0.768, 6.723], [4.767, 7.975, 11.113], [4.44, 4.719, 11.608], [10.354, 5.949, 10.462], [10.448, 8.305, 9.198], [4.623, 1.02, 9.865], [8.177, 4.684, 10.916], [1.365, 6.654, 7.845], [8.922, 6.267, 8.276], [8.329, 7.645, 10.55], [2.338, 7.839, 10.116], [2.509, 8.99, 6.223], [8.862, 9.202, 12.673], [2.26, 10.498, 5.697], [3.31, 1.219, 10.789], [4.19, 7.248, 8.493], [8.236, 1.189, 9.4], [9.948, 6.637, 5.93], [6.011, 10.142, 7.864], [7.526, 5.428, 6.236], [3.824, 7.201, 10.06], [5.747, 3.474, 6.637], [5.252, 9.757, 12.937], [4.978, 2.168, 7.177], [9.136, 6.398, 12.694], [10.33, 3.9, 12.282], [4.911, 2.234, 8.82], [9.001, 5.64, 6.784], [6.792, 7.619, 12.745], [5.216, 6.1, 6.597], [1.629, 1.094, 8.121], [0.369, 2.351, 12.127], [0.963, 3.523, 8.284], [5.292, 8.195, 12.625], [9.492, 7.038, 9.582], [5.745, 0.721, 12.547], [3.228, 2.089, 12.193], [8.309, 7.731, 12.19], [3.825, 5.657, 10.457], [4.837, 5.511, 12.943], [1.768, 1.942, 12.873], [6.573, 4.87, 8.69], [2.074, 9.091, 7.775], [7.276, 0.877, 13.059], [5.832, 0.883, 10.933], [9.826, 1.308, 12.81], [4.55, 1.698, 13.079], [8.648, 0.296, 12.36], [6.244, 4.941, 7.083], [4.938, 7.596, 7.125], [1.471, 7.997, 8.771], [6.199, 8.6, 7.397], [1.042, 6.544, 6.246], [1.518, 5.007, 5.962], [0.704, 3.779, 6.682], [0.228, 1.012, 19.606], [5.294, 4.806, 18.33], [6.336, 6.46, 22.72], [9.836, 3.937, 22.53], [6.355, 4.284, 20.033], [8.086, 5.344, 23.012], [8.082, 9.224, 24.466], [7.751, 0.18, 20.724], [6.336, 3.935, 22.528], [6.658, 6.72, 19.77], [2.836, 6.459, 22.722], [1.075, 5.184, 20.884], [4.586, 5.345, 23.012], [1.084, 0.097, 22.998], [8.089, 6.785, 24.532], [4.032, 2.494, 19.792], [9.835, 1.216, 22.712], [5.908, 9.01, 15.766], [6.045, 9.758, 18.65], [1.767, 6.356, 16.824], [1.584, 1.433, 18.165], [4.583, 9.224, 24.47], [4.586, 6.784, 24.535], [2.268, 7.51, 19.455], [6.333, 9.188, 22.517], [4.584, 3.971, 24.481], [9.836, 6.462, 22.71], [4.584, 1.529, 24.527], [9.836, 9.19, 22.515], [6.337, 7.934, 24.103], [4.162, 6.396, 19.165], [4.633, 10.418, 20.779], [2.836, 9.185, 22.516], [6.21, 5.578, 16.698], [9.887, 4.114, 20.391], [0.986, 2.661, 20.517], [3.927, 1.216, 17.02], [1.085, 5.345, 23.011], [9.836, 7.932, 24.097], [1.086, 3.971, 24.483], [1.085, 1.528, 24.529], [7.302, 7.196, 17.048], [2.836, 7.934, 24.103], [2.835, 1.211, 22.711], [7.804, 4.902, 18.419], [4.869, 0.949, 18.949], [9.836, 2.678, 24.11], [6.335, 2.677, 24.108], [3.297, 9.177, 16.077], [9.322, 4.526, 16.691], [8.084, 3.97, 24.485], [9.66, 6.467, 17.449], [2.834, 3.935, 22.527], [2.69, 5.013, 18.916], [4.57, 5.069, 20.823], [4.584, 0.095, 22.996], [1.081, 6.783, 24.532], [6.335, 1.212, 22.714], [7.443, 9.214, 17.142], [2.69, 3.749, 20.454], [8.085, 1.528, 24.531], [2.918, 9.118, 20.452], [1.22, 10.288, 20.782], [3.205, 10.05, 18.665], [4.636, 7.318, 17.437], [1.084, 9.223, 24.469], [0.949, 6.13, 18.628], [8.085, 0.098, 22.997], [8.173, 8.49, 19.033], [8.047, 4.71, 20.972], [6.44, 8.787, 20.356], [2.835, 2.677, 24.106], [9.147, 9.556, 16.163], [2.816, 3.94, 16.135], [8.356, 6.719, 18.792], [2.497, 0.332, 17.239], [4.15, 6.131, 14.015], [9.651, 6.409, 19.866], [4.584, 7.904, 20.496], [4.495, 8.099, 15.82], [2.757, 5.822, 14.163], [7.764, 1.434, 20.174], [6.63, 2.114, 19.706], [4.864, 6.088, 15.306], [8.055, 1.668, 16.819], [4.277, 7.664, 13.82], [7.075, 0.886, 16.93], [10.193, 10.076, 16.865], [7.58, 4.602, 15.748], [0.019, 4.246, 18.459], [8.981, 2.108, 20.037], [9.88, 10.459, 18.159], [0.256, 4.562, 15.362], [0.983, 10.208, 16.389], [1.932, 5.128, 15.562], [9.04, 2.441, 16.801]]}, "structure_after_r2SCAN": {"cell_angstrom": [10.5, 10.5, 30.0], "elements": "O O Si O Si O O O O O Si Si O O O O O O O Si O O Si O O O O O Si O O O O Si O Si O Si O O Si O O O Si O O O Si O Si Si Si Si Si O O O O O O O O O Si Si Si Si O Si O Si Hf O O O Hf Hf O O O O O O Hf Hf O O O O O O O O O O O O O O O Hf Hf O O Hf Hf O O Hf Hf O O O Hf O O Hf Hf Hf O Hf O O O O O Hf O O Hf Hf O Hf O O O O Hf Hf O O Hf Hf O O V V B O O V O B O O B O O B O O O O O O V O", "tags": "000100110111100000111011001101010000010101100100101111111100111110000000112212212121222121111221222222112111122221221122112121122211211112121112111111111111111111111111", "positions_angstrom": [[3.497, 2.172, 6.563], [4.709, 10.22, 8.89], [0.591, 2.062, 8.924], [7.497, 2.586, 9.588], [2.102, 1.363, 6.573], [1.678, 7.81, 5.465], [0.652, 2.103, 10.539], [3.268, 3.639, 11.829], [9.574, 1.588, 8.581], [8.59, 0.433, 10.763], [6.995, 4.033, 10.016], [9.524, 5.182, 11.638], [5.712, 3.861, 10.961], [1.025, 2.388, 5.907], [9.637, 4.157, 6.656], [4.038, 8.484, 6.117], [7.383, 0.137, 8.532], [5.687, 0.768, 6.723], [4.759, 7.97, 11.129], [4.452, 4.667, 11.535], [10.339, 5.946, 10.452], [10.448, 8.305, 9.198], [4.626, 1.017, 9.863], [8.143, 4.699, 10.931], [1.365, 6.654, 7.845], [8.922, 6.267, 8.276], [8.328, 7.654, 10.542], [2.335, 7.832, 10.118], [2.509, 8.99, 6.223], [8.91, 9.209, 12.664], [2.26, 10.498, 5.697], [3.307, 1.211, 10.781], [4.19, 7.248, 8.493], [8.236, 1.189, 9.4], [9.948, 6.637, 5.93], [6.011, 10.142, 7.864], [7.526, 5.428, 6.236], [3.822, 7.204, 10.057], [5.747, 3.474, 6.637], [5.194, 9.736, 12.988], [4.978, 2.168, 7.177], [9.141, 6.404, 12.688], [10.321, 3.904, 12.258], [4.911, 2.234, 8.82], [9.001, 5.64, 6.784], [6.824, 7.659, 12.733], [5.216, 6.1, 6.597], [1.629, 1.094, 8.121], [0.364, 2.357, 12.119], [0.963, 3.523, 8.284], [5.308, 8.182, 12.63], [9.49, 7.043, 9.572], [5.723, 0.688, 12.559], [3.221, 2.082, 12.178], [8.338, 7.748, 12.177], [3.837, 5.655, 10.438], [4.967, 5.412, 12.854], [1.763, 1.953, 12.866], [6.573, 4.87, 8.69], [2.074, 9.091, 7.775], [7.26, 0.822, 13.067], [5.819, 0.839, 10.947], [9.81, 1.328, 12.81], [4.541, 1.693, 13.074], [8.65, 0.296, 12.357], [6.244, 4.941, 7.083], [4.938, 7.596, 7.125], [1.471, 7.997, 8.771], [6.199, 8.6, 7.397], [1.042, 6.544, 6.246], [1.518, 5.007, 5.962], [0.704, 3.779, 6.682], [0.42, 0.531, 19.564], [5.526, 4.4, 18.203], [6.559, 5.956, 22.624], [10.059, 3.433, 22.434], [6.578, 3.849, 19.912], [8.308, 4.841, 22.916], [8.304, 8.72, 24.37], [7.967, -0.263, 20.627], [6.559, 3.432, 22.432], [6.893, 6.269, 19.678], [3.058, 5.955, 22.626], [1.286, 4.716, 20.786], [4.808, 4.842, 22.916], [1.307, -0.407, 22.902], [8.312, 6.281, 24.436], [4.255, 2.024, 19.722], [10.058, 0.712, 22.616], [6.092, 8.702, 15.749], [6.265, 9.328, 18.556], [1.986, 5.975, 16.777], [1.781, 1.016, 18.142], [4.806, 8.721, 24.374], [4.808, 6.28, 24.439], [2.474, 7.064, 19.382], [6.555, 8.684, 22.42], [4.806, 3.467, 24.385], [10.058, 5.958, 22.614], [4.806, 1.025, 24.431], [10.058, 8.687, 22.418], [6.559, 7.43, 24.006], [4.362, 5.939, 19.074], [4.875, 9.939, 20.684], [3.058, 8.682, 22.42], [6.409, 5.202, 16.566], [10.095, 3.644, 20.292], [1.19, 2.195, 20.436], [4.114, 0.84, 16.939], [1.307, 4.841, 22.915], [10.058, 7.429, 24.001], [1.309, 3.467, 24.387], [1.308, 1.024, 24.433], [7.522, 6.794, 16.955], [3.058, 7.43, 24.007], [3.057, 0.708, 22.614], [8.042, 4.477, 18.329], [5.079, 0.502, 18.832], [10.058, 2.174, 24.014], [6.558, 2.174, 24.012], [3.453, 8.805, 16.125], [9.536, 4.101, 16.598], [8.307, 3.467, 24.388], [9.874, 6.037, 17.362], [3.056, 3.431, 22.431], [2.898, 4.555, 18.83], [4.793, 4.601, 20.718], [4.806, -0.408, 22.9], [1.303, 6.28, 24.436], [6.558, 0.708, 22.618], [7.684, 8.812, 17.064], [2.9, 3.268, 20.352], [8.308, 1.025, 24.434], [3.148, 8.667, 20.354], [1.441, 9.814, 20.712], [3.397, 9.656, 18.603], [4.867, 6.946, 17.398], [1.306, 8.72, 24.373], [1.163, 5.688, 18.57], [8.308, -0.405, 22.901], [8.393, 8.058, 18.947], [8.261, 4.249, 20.872], [6.643, 8.341, 20.253], [3.058, 2.174, 24.01], [9.362, 9.203, 16.047], [3.035, 3.623, 15.966], [8.577, 6.283, 18.684], [2.683, -0.052, 17.163], [4.301, 5.966, 13.953], [9.853, 5.977, 19.784], [4.804, 7.44, 20.397], [4.689, 7.779, 15.818], [2.923, 5.623, 14.124], [7.968, 0.993, 20.075], [6.844, 1.675, 19.607], [5.057, 5.844, 15.222], [8.289, 1.267, 16.723], [4.391, 7.514, 13.837], [7.298, 0.509, 16.895], [10.423, 9.708, 16.74], [7.782, 4.196, 15.675], [0.229, 3.81, 18.367], [9.186, 1.663, 19.938], [10.145, 9.991, 18.072], [0.449, 4.23, 15.259], [1.186, 9.929, 16.239], [2.116, 4.818, 15.461], [9.299, 2.007, 16.666]]}, "run_times": ["melt and quench of 2 cells with the learned potential PET-MAD, 64 runs (168 atoms): 3,073 to 8,856 s each on 4 vCPUs (AMD EPYC, Intel Xeon).", "r²SCAN relaxation, 128 runs (168 atoms): 133 to 904 s each on 16 vCPUs (AMD EPYC, Intel Xeon).", "HSE06 single point, 4 runs (168 atoms): 426 to 1,150 s each on 16 vCPUs (AMD EPYC, Intel Xeon)."]}